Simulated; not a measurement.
{"formula": "YCoZn4", "space_group": "F-43m", "property": "plasma frequency and Fermi velocity", "method": {"name": "r²SCAN", "program": "The DFT code and BoltzTraP2 26.3.1", "known_error": "In our tests on 28 metals, its plasma frequencies missed the measured ones by 13% in the median and were mostly too high, most of all in the magnets Fe and FeSn, at 1.7 and 2.6 times the measured."}, "notes": ["BoltzTraP2 interpolated the bands from 290 irreducible k-points. The sums over the Fermi surface are at 300 K, without spin–orbit coupling, averaged over magnetic domains. The plasma frequency is Drude's, unscreened. All electrons are taken to have one mean free path λ, which isn't calculated. Correlations that make electrons heavier are left out.", "These are the figures of the magnetic order that is given, and can change much with that order.", "The remaining notes are on the crystal's structure and ground state.", "r²SCAN puts the magnetic metals Cr, Fe and Co too low in energy beside many of their compounds, so one that has been made can seem unstable, most of all where that element is among its competing phases.", "r²SCAN can give a metal moments that are too large, or that the real one lacks, and can choose the wrong order."], "caution": "Some of these results are doubtful; see the notes after them.", "values": {"plasma_frequency_eV": 0.43, "rms_fermi_velocity_1e5_m_per_s": 1.5, "resistivity_times_mean_free_path_1e-16_ohm_m2": 439}, "structure": {"cell": {"a": 7.193}, "sites": [["Y", "4a", 0, 0, 0], ["Co", "4c", 0.25, 0.25, 0.25], ["Zn", "16e", 0.6239, 0.6239, 0.6239]], "relaxed_in": "r²SCAN", "starting_structure": "a calculated one from the Alexandria database"}, "ground_state": {"method": "r²SCAN", "program": "dft", "energy_above_hull_meV_per_atom": 126, "magnetic_order": "antiferromagnetic"}, "notes_on_the_results": {"notes": ["On their own k-mesh, these sums have 0.049 states per eV and atom at the Fermi level.", "In this method it has few carriers, whose number rests on a slight overlap of the bands, so these figures are only rough.", "The remaining notes are on the crystal's structure and ground state.", "In its magnetic order, a distortion strains the crystal by up to 0.5%, which is averaged out in the structure that is given."]}, "run_times": {"this_property": ["r²SCAN single point with band energies, 5 runs (12 atoms, 500 k-points, spin-polarised): from 26 s (bands at 58 k-points) to 77 s (bands at 320 k-points) on 16 vCPUs (Intel Xeon), summing to 4.9 min.", "BoltzTraP2, band interpolation and Boltzmann transport, 3 runs (12 atoms, 8 bands): from 4 s (58 irreducible k-points) to 4 s (290 irreducible k-points) on 4 vCPUs (AMD EPYC), summing to 12 s.", "Together these used 79 vCPU-minutes."]}}